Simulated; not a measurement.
{"formula": "MgPt3B", "space_group": "C2", "property": "orbital make-up of the electronic states", "method": {"name": "r²SCAN, with Löwdin's projections of the states", "program": "our DFT code", "known_error": "In our tests on 61 crystals, our DFT code and VASP agreed within 0.05 eV on a centre and 1 point on a share nine times in ten, but another choice of orbitals often changes a share by 10 to 60% of itself, and typically moves a centre by 0.1 eV, or by 0.3 for an early metal's d and 0.7 for a metal's p."}, "notes": ["Our DFT code projects the states on free atoms' orbitals, made orthogonal by Löwdin's method, and our own script averages over energy, so counts and shares are approximate.", "A shell's centre is the mean energy of the middle 80% of its filled states, over all its element's atoms, and its marks are the means around their 10% and 90% points. Its count includes its share of the bonds, so a formally empty shell has one too.", "Energies are from the Fermi level, and states are counted down to −12 eV, or −17 for B 2p. A shell may have gaps between its marks, so its centre is a mean and needn't be a level. Weight in a distant band can pull a mark far out, and the centre too.", "Densities of states are of both spins, and are converged to about 5%, except beside narrow peaks and in dips. Those at the Fermi level are averaged over about 0.1 eV, so beside a steep edge they take in its tail.", "The rest of the states lies in shells that aren't named, such as most elements' outer s, or in no orbital, as between the atoms. Most metals' empty p shells aren't projected on, so their neighbours' counts and shares take in part of that weight.", "These states are calculated without spin–orbit coupling, which would split Pt 5d."], "caution": "The crystal's structure or ground state is in some doubt; see the notes after the results.", "structure": {"cell": {"a": 7.861, "b": 7.867, "c": 4.617, "beta": 100.4}, "sites": [["Mg", "2a", 0, 0, 0], ["Mg", "2a", 0, 0.4256, 0], ["Pt", "2b", 0, 0.2542, 0.5], ["Pt", "2b", 0, 0.6206, 0.5], ["Pt", "4c", 0.1858, 0.9347, 0.554], ["Pt", "4c", 0.2091, 0.7068, 0.0532], ["B", "4c", 0.2307, 0.1746, 0.3603]], "relaxed_in": "r²SCAN", "starting_structure": "a calculated one from the Alexandria database"}, "values": {"filled_shells": {"Pt 5d": {"electrons_per_atom": 9.0, "centre_eV": -3.51, "lower_mark_eV": -6.1, "upper_mark_eV": -1.3}, "B 2p": {"electrons_per_atom": 2.7, "centre_eV": -5.09, "lower_mark_eV": -7.4, "upper_mark_eV": -1.2}}, "states_at_the_fermi_level_per_eV_per_atom": 0.27, "mean_states_per_eV_per_atom_in_ranges_from_the_fermi_level": {"−1.5 to 0 eV": 0.59, "−0.3 to 0 eV": 0.4, "0 to 0.3 eV": 0.21, "0 to 1.5 eV": 0.21}, "shares_at_the_fermi_level_percent": {"Pt 5d": 54, "B 2p": 19, "the rest": 27}, "states_at_the_fermi_level_per_eV_per_atom_of_its_element": {"Pt 5d": 0.24, "B 2p": 0.25}}, "ground_state": {"method": "r²SCAN", "program": "our DFT code", "energy_above_hull_meV_per_atom": 29, "magnetic_order": "none"}, "notes_on_the_results": {"notes": ["Within 1.5 eV of the Fermi level the density of states, per eV and atom and averaged over about 0.1 eV, is highest (0.91) at the lower end of that range. Within 1.5 eV of the Fermi level it is lowest (0.17) at +0.60 eV.", "The remaining notes are on the crystal's structure and ground state.", "Another structure of this formula, one from OQMD in space group R-3m, lies 5 meV per atom below the crystal."]}, "run_times": {"this_property": ["Our DFT code, r²SCAN single point with density of states (10 atoms, 392 k-points, 2,160-point k-mesh for the density of states): 58 s on 16 vCPUs (AMD EPYC)."]}}